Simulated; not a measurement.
{"formula": "TlNbOBr4", "space_group": "C2", "property": "relaxed structure and formation energy", "method": {"name": "r²SCAN+rVV10", "program": "our DFT code", "known_error": "On layered crystals in our tests, it missed measured formation enthalpies by 0.08 eV per atom and volumes by 1.9% on average. Its competing phases and elements may have used one too. Put on one zero, their energies agreed within 0.13 meV per atom in nine of ten, but about one magnetic run in fifty ended in another state."}, "notes": ["A learned potential took the relaxation's first steps, and DFT finished it. No distortion of lower symmetry was looked for, except any that an order of spins or orbitals brings, so the crystal may be unstable against one.", "The values with spin–orbit coupling rest on a further run, with no atom moved. All the others leave it out. In our tests on six compounds, our DFT code and VASP differed by 0.01 eV per atom on average in the coupling's effect on the formation energy.", "The hull is built from a list of measured and predicted phases of these elements, in the same method. Most of those were relaxed by a learned potential and then loosely by DFT, which in a few left the potential's cell as it was.", "In our tests the cohesive energies of 22 transition metals missed by 0.4 eV per atom on average, and a compound carries its elements' errors in proportion.", "Without spin–orbit coupling, which lowers free atoms of Tl, Pb, Bi and Po, the cohesive energy is too high.", "A label such as Br1 counts that element's sites, in the structure's order.", "Our list of phases has no other structure of this formula, so none was compared.", "The gap of a halide in r²SCAN+rVV10 is typically 25 to 35% too narrow, by our tests."], "values": {"formation_energy_eV_per_atom": -1.417, "energy_above_hull_meV_per_atom": 0, "cohesive_energy_eV_per_atom": 3.97, "band_gap_eV": 1.3, "gap_is_direct": false, "least_direct_gap_eV": 1.58, "density_g_per_cm3": 5.55, "volume_Å3_per_atom": 27.03, "magnetic_order": "none", "formation_energy_with_spin_orbit_eV_per_atom": -1.39, "band_gap_with_spin_orbit_eV": 1.23, "least_direct_gap_with_spin_orbit_eV": 1.53, "dimensions_of_bonding": 2, "is_polar": true, "nearest_neighbours_Å": {"Nb–O": 1.77, "Nb–Br": 2.55, "Tl–Br": 3.31}, "neighbours": {"Tl": "8 Br (2 at 3.31, 4 at 3.36 and 2 at 3.41 Å) [TlBr₈ cube]", "Nb": "2 O at 1.77 and 2.20 Å (180° apart) and 4 Br (2 at 2.55 and 2 at 2.56 Å) [NbO₂Br₄ octahedron, uneven bonds, angles 84 to 96°]", "O": "2 Nb at 1.77 and 2.20 Å (180° apart)", "Br1": "1 Nb at 2.55 Å and 2 Tl at 3.31 and 3.36 Å", "Br2": "1 Nb at 2.56 Å and 2 Tl at 3.36 and 3.41 Å"}, "shortest_distances_of_other_pairs_Å": {"Tl–Tl": 3.97, "Nb–Nb": 3.97}, "lowest_mixture_of_other_formulas": [{"formula": "NbOBr3", "space_group": "P-42_1m", "share_of_atoms": 0.714, "formation_energy_eV_per_atom": -1.568, "structure_is_from": "the Materials Project"}, {"formula": "TlBr", "space_group": "Pm-3m", "share_of_atoms": 0.286, "formation_energy_eV_per_atom": -0.954, "structure_is_from": "the Materials Project"}], "energy_above_that_mixture_meV_per_atom": -24}, "structure": {"cell": {"a": 13.062, "b": 3.97, "c": 7.656, "beta": 107.62}, "sites": [["Tl", "2a", 0, 0, 0], ["Nb", "2b", 0, 0.5547, 0.5], ["O", "2b", 0, 0.9997, 0.5], ["Br", "4c", 0.1421, 0.4896, 0.3358], ["Br", "4c", 0.1467, 0.4902, 0.8084]], "relaxed_in": "r²SCAN+rVV10", "before_relaxation": {"source": "a calculated one from the Materials Project", "space_group": "C2", "cell": {"a": 13.931, "b": 4.083, "c": 7.84, "beta": 107}, "sites": [["Tl", "2a", 0, 0, 0], ["Nb", "2b", 0, 0.5565, 0.5], ["O", "2b", 0, 0.9949, 0.5], ["Br", "4c", 0.134, 0.4862, 0.3354], ["Br", "4c", 0.1385, 0.4866, 0.7999]]}}, "notes_on_the_results": {"notes": ["Through its 8 Br, Tl shares faces with 2 Tl, and edges with 4 Nb. Through its 2 O and 4 Br, Nb shares edges with 4 Tl, and corners with 2 Nb (Nb–O–Nb 180°).", "The strongest bonds, judged by their lengths, form layers, and the shortest contact between those is Br–Br at 3.73 Å.", "The formation energy is relative to hcp Tl, bcc Nb, O₂ molecules and solid Br₂.", "The relaxed crystal is itself among the listed phases, one from the Materials Project, and the Materials Project or the COD lists a sample in its space group.", "No moments survive from a start with parallel spins.", "The band gap is indirect, from the zone-boundary point k = (0, 0, 0.5) to the zone-boundary point k = (0.5, 0.5, 0). The least direct gap lies at the zone-boundary point k = (0, 0, 0.5). Here k is in the reciprocal axes of the conventional cell."]}, "run_times": {"relaxation_and_ground_state": ["Our DFT code, r²SCAN+rVV10 single point, 2 runs (7 atoms): 8 s (36 k-points) and 13 s (60 k-points, spin-polarised) on 4 vCPUs (AMD EPYC).", "Our DFT code, r²SCAN+rVV10 relaxation (7 atoms, 60 k-points, 8 steps): 17 s on 4 vCPUs (AMD EPYC).", "Our DFT code, r²SCAN+rVV10 relaxation (7 atoms, 225 k-points, 4 steps): 12 s on 16 vCPUs (AMD EPYC).", "Our DFT code, r²SCAN+rVV10 single point with band energies, 2 runs (7 atoms, 60 k-points): 9 s (bands at 12 k-points) and 12 s (bands at 88 k-points) on 4 vCPUs (AMD EPYC).", "Our DFT code, r²SCAN+rVV10+SOC single point with band energies (7 atoms, 36 k-points, bands at 12 k-points): 8 s on 16 vCPUs (AMD EPYC).", "Together these used 9.3 vCPU-minutes."]}}